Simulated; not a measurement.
{"material": "amorphous Sn₄₃In₃₃Ga₂₄ oxide", "nominal_atomic_percent": {"Ga": 8.84, "In": 12.15, "O": 63.17, "Sn": 15.84}, "how_its_cells_were_made": "The learned potential PET-MAD-S 1.6 cooled 6 melts of about 101 atoms (starting temperature 3400 to 4000 K) at 75 to 88 K/ps, with its pressure corrected to DFT's, to 45% of their starting temperature, and then to 300 K in a few ps. VASP, in r²SCAN+rVV10 without spin, then relaxed each glass's atoms and volume at 0 K. Springs kept the hot anions from pairing. So fast a quench leaves more disorder than a real glass has, and the composition may really crystallise or unmix.", "cell": "Number 4 of 6. One cell's values scatter about the glass's.", "atoms_in_the_cell": {"Ga": 8, "In": 12, "O": 62, "Sn": 16}, "structure": {"method": "A learned potential's quench, last relaxed in r²SCAN+rVV10 by our DFT code.", "cubic_cell_side_angstrom": 10.797, "positions_angstrom": {"Ga": [[4.89, 10.09, 6.76], [3.69, 2.03, 4.98], [6.89, 5.44, 1.71], [10.34, 10.69, 5.69], [2.45, 6.48, 2.11], [8.96, 2.16, 0.44], [6.7, 10.38, 0.43], [3.74, 9.06, 9.71]], "In": [[2.05, 10.76, 7.45], [1.59, 4.6, 5.94], [9.39, 10.09, 9.03], [9.55, 6.48, 7.69], [2.79, 3.4, 1.78], [4.02, 9.25, 1.85], [4.34, 5.44, 10.58], [7.76, 8.72, 6.42], [10.31, 8.22, 2.19], [4.78, 4.13, 7.34], [5.4, 7.0, 4.58], [9.78, 2.43, 7.8]], "O": [[7.83, 6.63, 8.91], [2.33, 8.34, 8.54], [0.52, 6.19, 8.59], [6.4, 8.86, 4.76], [3.51, 0.55, 6.02], [10.01, 0.97, 10.31], [6.3, 3.74, 1.61], [1.47, 1.72, 1.31], [4.61, 2.23, 8.36], [3.07, 3.43, 10.35], [8.34, 0.86, 8.13], [2.93, 10.08, 3.46], [2.96, 5.12, 7.93], [2.1, 6.67, 5.82], [3.45, 3.66, 5.74], [6.3, 0.51, 6.53], [10.72, 3.85, 10.42], [3.07, 10.42, 0.17], [3.87, 5.24, 1.85], [8.39, 5.1, 0.56], [4.28, 1.83, 1.34], [1.94, 1.16, 9.25], [0.0, 0.48, 7.39], [7.7, 1.16, 3.68], [9.08, 1.88, 5.82], [5.28, 9.05, 0.07], [7.91, 3.68, 4.28], [9.46, 8.6, 7.6], [6.1, 6.52, 0.43], [2.67, 7.92, 0.81], [0.04, 1.01, 4.2], [2.25, 5.8, 10.44], [3.83, 7.58, 3.35], [1.31, 4.9, 2.18], [1.15, 9.66, 5.68], [7.79, 9.32, 10.19], [7.64, 1.07, 1.17], [5.71, 4.64, 9.2], [8.49, 6.71, 5.9], [2.47, 2.29, 3.65], [8.41, 8.94, 2.12], [10.63, 6.93, 0.57], [7.83, 2.75, 9.83], [3.9, 8.6, 6.05], [6.68, 3.16, 7.01], [9.67, 3.04, 2.01], [9.55, 6.15, 2.78], [5.05, 6.09, 6.39], [5.76, 0.74, 10.08], [5.88, 10.41, 2.27], [1.21, 7.55, 3.22], [8.94, 9.76, 5.0], [0.49, 10.12, 1.84], [3.96, 10.33, 8.38], [10.49, 4.33, 4.85], [0.35, 9.33, 9.96], [6.21, 8.86, 7.75], [4.53, 7.27, 9.14], [5.38, 2.16, 4.19], [9.01, 4.42, 8.0], [0.87, 3.41, 7.56], [6.9, 6.1, 3.45]], "Sn": [[3.47, 7.02, 7.35], [6.55, 1.62, 8.46], [9.67, 2.63, 4.0], [3.81, 1.49, 10.08], [7.04, 2.05, 5.41], [7.68, 4.71, 9.5], [2.33, 8.42, 4.65], [8.67, 5.52, 4.39], [7.53, 9.94, 3.5], [1.56, 0.62, 2.98], [1.49, 4.34, 9.25], [6.08, 1.92, 2.24], [1.2, 7.48, 10.03], [10.33, 4.99, 1.25], [1.01, 0.23, 0.03], [6.47, 7.87, 9.62]]}}, "density": {"method": "The volume that VASP's r²SCAN+rVV10 gave after the learned potential's quench.", "known_error": "It was 4% from the measured density (root mean square) in 45 oxide glasses and dense films.", "g_per_cm3": 6.37}, "thermal_conductivity": {"method": "Calculated by the harmonic theory of Allen and Feldman, in r²SCAN+rVV10 without spin, by our plane-wave PAW DFT code. That relaxed the cell's atoms again at its volume, to 0.003 eV/Å, and found its force constants by perturbation theory, at 500 eV and Γ. They were interpolated to 4×4×4 wavevectors, with the long-ranged forces of the Born charges. A mode's diffusivity sums its couplings to the others by the heat flux, and we gave that sum's delta function a Gaussian's standard deviation of 1.1 meV, which is four spacings of the lower half of the modes. The modes have Bose–Einstein statistics, and the structure is frozen at every temperature. Anharmonicity, the long free paths of sound waves, any electrons' heat and a film's interfaces are left out.", "known_error": "It usually reads low, and it failed its check on films. For about 55 bulk oxide glasses at room temperature, it gave a median 0.8 of the measured value, and 0.65 to 1.1 for eight in ten. About a quarter of those were measured as diffusivities, which we multiplied by our own heat capacities. For 19 oxide and nitride films the median was 0.8 too, but that range was 0.5 to 1.6, and it predicted the changes between one laboratory's films no better than assuming none. In–Zn and In–Ga–Zn oxides read 0.45 to 0.75, and no oxide of Hf or Zr could be checked. Other temperatures are nearly unchecked, and the cold values can be much lower still, as Si₃N₄'s was at 100 K.", "at_300_k_w_per_m_k": 0.787, "along_x_y_and_z_at_300_k_w_per_m_k": [0.774, 0.822, 0.766], "by_temperature_w_per_m_k": {"100 K": 0.43, "150 K": 0.572, "200 K": 0.67, "250 K": 0.739, "300 K": 0.787, "400 K": 0.847, "500 K": 0.879, "600 K": 0.898}}, "dielectric_response": {"method": "Perturbation theory in r²SCAN+rVV10 by our DFT code, on a shifted 2×2×2 mesh, with the ions' part from the harmonic modes at Γ. One soft mode can dominate that part in a cell.", "known_error": "These weren't themselves checked against measurements. In 356 oxide cells both constants were a median 2% above those of a method in VASP, whose static constant erred by about 25% against measured oxides. That one was 1.6 to 1.8 times too high for five of nine films with much La or Zr, and only 0.4 to 0.6 of the four highest measured constants, those of Nb₂O₅, SrTa₂O₆, LaLuO₃ and a bismuth borate.", "electronic_dielectric_constant": 4.16, "static_dielectric_constant": 13.6, "mean_born_charges_e": {"Ga": 3.11, "In": 3.34, "O": -2.08, "Sn": 4.01}}, "run_times": ["r²SCAN+rVV10 relaxation, perturbation theory with a field and Allen–Feldman sums in our DFT code (98 atoms): 1,124 s on 16 vCPUs (AMD EPYC)."]}